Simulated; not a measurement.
{"material": "InBi on CdTe(001)", "family": "metallic compounds on III–V and II–VI semiconductors", "design": {"semiconductor": "CdTe", "face": "(001)", "contact": "InBi"}, "name": "InBi on CdTe(001)", "semiconductor": "CdTe", "semiconductor_face": "(001)", "contact": "InBi", "contact_structure": "relaxed from COD 9008957", "contact_space_group": "P4/nmm", "spin": "none, so any magnetic order is left out", "terminating_element": null, "segregated_element": null, "method": "Periodic cells of alternating semiconductor and contact, each with two interfaces and its own orientation of the contact, which takes the strain. The learned potential PET-MAD chose each cell's endings and arrangement. Our DFT code then relaxed all but the semiconductor's middle in r²SCAN (PAW, 480 eV). A barrier joins r²SCAN's Fermi level to the bulk's HSE06 band edges through the electrostatic potential in that middle, with spin–orbit coupling in the valence edge. It and the interface energy are means of the cell's two interfaces. The interface energy is against the bulk semiconductor and the strained contact, whose strain energy is the learned potential's, at the chemical potentials given, which are in the middle of any range that is left free, and against the pure element for any added atoms. That with no reservoir has each cell at the potentials that favour it least, of those that the two crystals allow. A relaxation has settled once its forces are under 0.12 eV/Å and the next step promises under 0.03 eV, or once they are under 0.35 eV/Å and two steps have gained under 0.03 eV.", "check_against_measurements": {"summary": "This method failed its comparison with measurements on such contacts. Against 47 published barriers of cleanly laid contacts on III–V crystals, nearly all pure metals and two on an antimony-covered face, it was 0.30 eV off (root mean square), and 0.19 eV too low on average. The difference between two contacts on one crystal was 0.22 eV off, which is worse than the 0.17 eV of predicting none, though the difference between two semiconductors under one metal did beat that. These compounds, the ordered alloys and interface energies are unchecked. So these values are this method's, and aren't known to be a real contact's.", "properties": {}}, "notes": ["with one cell, the barrier is that of the arrangement found, and another search could give a different one", "every interface is clean and at 0 K; the search lets the outer 3 to 4 Å of each crystal mix, which for a reactive metal can take up most or all of the contact, as that may be only 11 Å thick", "the search is short and can miss the lowest arrangement, and the barriers have no image lowering or band bending", "the k-mesh is shifted to leave out the zone's centre, so states at a band's very edge aren't sampled; a negative barrier means that the Fermi level lies in the band, and its size is rough", "VASP supplied the band edges' small steps from the k-mesh to the true extrema, and the spin–orbit shift", "the comparison with measurements above has no II–VI crystal; in a separate one, electron barriers on ZnS, ZnTe and CdTe were nearly 0.4 eV too low"], "caution": "Some of these results are doubtful; see the notes after them.", "electron_barrier_eV": -0.33, "hole_barrier_eV": 1.58, "hse06_band_gap_eV": 1.24, "interface_energy_J_per_m2": 0.13, "interface_energy_with_no_reservoir_J_per_m2": 0.35, "values_are": "means over the cells", "cells_without_a_result": 0, "barrier_standard_error_eV": 0.14, "barrier_standard_error_is": "from the 0.14 eV by which such a contact's cells usually scatter", "chemical_potentials_against_the_elements_eV": {"Cd": -0.57, "Te": -0.57, "In": -0.03, "Bi": -0.03}, "cells": [{"contact_face": "(001)", "contact_strains_percent": [-4.6, -4.6], "area_angstrom2": 43.0, "formula": "Bi8Cd14In10Te16", "electron_barrier_eV": -0.33, "hole_barrier_eV": 1.58, "interface_energy_J_per_m2": 0.13, "rough_electron_barriers_at_the_semiconductors_upper_and_lower_faces_from_the_field_in_its_middle_eV": [-0.39, -0.28], "k_mesh": [4, 4, 1], "largest_force_eV_per_angstrom": 0.088, "relaxation_settled": true, "thickest_mixed_layer_angstrom": 0.0, "contact_atoms": 18, "contact_atoms_over_3.6_angstrom_from_the_semiconductors": 14, "structure_from_the_learned_potential": {"lattice_angstrom": [[4.639, 4.639, 0.0], [-4.639, 4.639, 0.0], [-0.03, -4.603, 39.193]], "species": ["In", "Bi", "Bi", "In", "In", "Te", "Te", "Cd", "Cd", "Te", "Te", "Cd", "Cd", "Te", "Te", "Cd", "Cd", "Te", "Te", "Cd", "Cd", "Te", "Te", "Cd", "Cd", "Te", "Te", "Cd", "Cd", "Te", "Te", "Cd", "Cd", "Te", "Te", "In", "In", "Bi", "Bi", "In", "Bi", "Bi", "In", "In", "In", "In", "Bi", "Bi"], "cartesian_positions_angstrom": [[-4.61, 4.647, -15.715], [0.014, 6.511, -14.964], [0.011, 2.779, -14.959], [-2.303, 6.96, -13.271], [-2.309, 2.32, -13.268], [-2.353, 4.64, -11.478], [2.378, 4.64, -11.475], [0.013, 4.637, -9.866], [-4.626, 4.639, -9.751], [0.009, 2.346, -8.194], [0.009, 6.931, -8.197], [-2.309, 2.319, -6.536], [2.332, 2.319, -6.536], [-2.32, 4.639, -4.92], [2.32, 4.639, -4.92], [4.639, 4.639, -3.28], [0.0, 4.639, -3.28], [0.0, 2.32, -1.64], [0.0, 6.959, -1.64], [2.32, 6.959, 0.0], [2.32, 2.32, 0.0], [-2.32, 4.639, 1.64], [2.32, 4.639, 1.64], [4.639, 4.639, 3.28], [0.0, 4.639, 3.28], [0.0, 2.32, 4.92], [0.0, 6.959, 4.92], [2.321, 6.964, 6.534], [2.322, 2.323, 6.534], [2.341, 4.644, 8.193], [-2.354, 4.644, 8.195], [-0.004, 4.642, 9.746], [-0.005, 0.002, 9.865], [-0.016, 2.37, 11.471], [-0.015, 6.916, 11.472], [2.305, 2.336, 13.264], [-2.335, 2.332, 13.267], [-2.796, 4.654, 14.957], [2.762, 4.652, 14.961], [-0.019, 4.642, 15.701], [0.003, 2.268, 17.644], [0.008, 7.005, 17.66], [2.321, 2.313, 19.599], [-2.309, 2.305, 19.606], [0.004, 0.001, 19.583], [0.007, 4.631, 19.614], [-2.388, 4.628, 21.551], [2.398, 4.619, 21.563]]}, "structure_relaxed_in_r2scan": {"lattice_angstrom": [[4.639, 4.639, 0.0], [-4.639, 4.639, 0.0], [0.018, -4.623, 39.065]], "species": ["In", "Bi", "Bi", "In", "In", "Te", "Te", "Cd", "Cd", "Te", "Te", "Cd", "Cd", "Te", "Te", "Cd", "Cd", "Te", "Te", "Cd", "Cd", "Te", "Te", "Cd", "Cd", "Te", "Te", "Cd", "Cd", "Te", "Te", "Cd", "Cd", "Te", "Te", "In", "In", "Bi", "Bi", "In", "Bi", "Bi", "In", "In", "In", "In", "Bi", "Bi"], "cartesian_positions_angstrom": [[-4.647, 4.656, -16.115], [0.006, 6.626, -15.015], [0.006, 2.666, -14.976], [-2.304, 6.945, -13.289], [-2.322, 2.305, -13.289], [-2.336, 4.627, -11.458], [2.348, 4.628, -11.456], [0.005, 4.633, -9.855], [-4.633, 4.639, -9.796], [0.003, 2.33, -8.18], [0.003, 6.942, -8.185], [-2.318, 2.319, -6.557], [2.325, 2.32, -6.556], [-2.32, 4.639, -4.92], [2.32, 4.639, -4.92], [4.639, 4.639, -3.28], [0.0, 4.639, -3.28], [0.0, 2.32, -1.64], [0.0, 6.959, -1.64], [2.32, 6.959, 0.0], [2.32, 2.32, 0.0], [-2.32, 4.639, 1.64], [2.32, 4.639, 1.64], [4.639, 4.639, 3.28], [0.0, 4.639, 3.28], [0.0, 2.32, 4.92], [0.0, 6.959, 4.92], [2.32, 6.961, 6.544], [2.32, 2.323, 6.544], [2.341, 4.642, 8.176], [-2.356, 4.642, 8.175], [-0.008, 4.645, 9.741], [-0.008, 0.006, 9.864], [-0.012, 2.374, 11.432], [-0.012, 6.916, 11.432], [2.306, 2.329, 13.251], [-2.332, 2.325, 13.25], [-2.784, 4.647, 14.922], [2.725, 4.647, 14.936], [-0.034, 4.659, 15.614], [0.04, 2.604, 17.837], [0.039, 6.667, 17.866], [2.347, 2.309, 19.781], [-2.274, 2.314, 19.779], [-0.003, 0.005, 19.11], [0.026, 4.623, 20.042], [-2.874, 4.628, 21.616], [2.901, 4.63, 21.633]]}}], "notes_on_the_results": {"notes": ["in cell 1 the two interfaces together are rich in the semiconductor's anions, as the search could choose among a face's endings and add atoms; a real contact with fewer to draw on could have another barrier", "at electron barriers under 0.12 eV the Fermi level is inside r²SCAN's own conduction band, whose electrons may hold the barrier up", "the search could add or remove atoms at the chemical potentials given, as if from a reservoir, and the interface energy includes what that gained; had the two crystals been their only source, with pure elements left over, the same cells would give 0.35 J/m², or less if those elements reacted in turn", "the calculated gap is 0.2 to 0.4 eV narrower than the measured one"]}, "run_times": ["structure search with the learned potential PET-MAD (48 atoms): 327 s on 16 vCPUs (AMD EPYC).", "r²SCAN relaxation in our DFT code (48 atoms): 122 s on 16 vCPUs (AMD EPYC).", "r²SCAN single point in our DFT code (48 atoms): 103 s on 16 vCPUs (AMD EPYC)."]}